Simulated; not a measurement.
{"film": "amorphous LaAlO₃", "guest": "Ga", "charge": "+3", "method": "Plane-wave PAW DFT in our DFT code, at Γ, in fixed periodic cells with one added atom of the guest. Many starts were proposed by a learned potential, and r²SCAN found every structure here, with a cutoff of 330 eV, coarse grids and a held total spin. Energies are single points at those structures, with a free spin and the program's search for lower electronic states, in r²SCAN, r²SCAN+rVV10 and PBEsol at 570 eV, and in HSE06 and DD-PBE0 at 510 eV. (The cutoffs are smooth, and the program's warnings quote their upper ends, 10% higher.) Another method may prefer another site, spin or path than r²SCAN's. DD-PBE0 is PBE0 with 1/ε∞ of exact exchange, here 0.29. A full shell with a wide gap was tested for a magnetic state only in r²SCAN. There is no spin–orbit coupling, and no thermal or zero-point term. A cell's highest filled and lowest empty Kohn–Sham levels are given where they lie at the guest, shifted for its images, which can put them outside the gap.", "cells": "The film is modelled by 6 periodic cells, with no surface, which were chosen from 8 for a low energy and a wide gap. First the learned potential PET-MAD-S 1.6 quenched them from the melt at a median rate of about 60 K/ps, with springs to keep hot anions from pairing. r²SCAN, in an earlier build of our DFT code, then aged each by keeping whichever of over 100 local disturbances lowered it, and r²SCAN+rVV10 relaxed it to zero stress. This record uses 2 of them.", "check_against_measurements": "This film and charge haven't been checked. In the method's main check, which it missed, singly charged ions' barriers in SiO₂ and As₂Se₃ were about a quarter too low. Six looser comparisons were from 56% too low to 31% too high, and four disputed or doubtful measurements were missed by factors of 2 to 9.", "known_errors": "Cells' barriers scatter by a median 21% of their mean. A missed chain leaves a barrier too high, and a missed site too low. Searched twice as hard from another seed, 11 barriers under 2.8 eV moved by a mean of 7% (37% at worst). Higher ones are usually too high: 11 moved by a mean of 12% (39% at worst), mostly downwards. The RPA, at r²SCAN's structures, differed from 113 full shells' barriers by a mean of 4%, and VASP's r²SCAN from 14 barriers by 1%. In cells four times as large, 9 barriers at charge +1 moved by a mean of 1.4%, and 3 other saddles weren't found again. Real films have rarer and deeper traps, and other defects, than a few small cells do.", "film_alone": {"atoms_in_a_cell": {"Al": 21, "La": 21, "O": 63}, "density_g_per_cm3": 4.99, "r²SCAN_permittivity_at_Γ_as_a_median_of_three_cells": {"static": 16.14, "optical": 3.48}, "gap_at_Γ_eV": {"r²SCAN": 4.15, "r²SCAN+rVV10": 4.06, "PBEsol": 3.61, "HSE06": 5.2, "DD-PBE0": 6.3}}, "definitions": "A cell's barrier is the highest top on the lowest chain of hops found that takes the guest from its lowest site to a site at least 10 Å away, and counts from the lowest site. The search, in r²SCAN, pulled the guest from the low sites in many directions, ran elastic bands between some of them, converged the saddles that mattered, and relaxed to both sides of each. The other methods were run only at the first site and r²SCAN's one or two highest tops, so they can miss their own highest. It's that atom's own barrier, with no field and no other defect. The charge is the whole cell's, and the barrier has no correction for its images. The film's strain energy is that of its atoms as they stand, with the guest taken away, over the untouched film. Its lasting change compares the last site with the first, each emptied and relaxed. Two of the film's atoms count as bonded up to 0.33 Å over their covalent radii's sum, unless both are Si, Ge, B or P and they share two or more N, O or C neighbours. A bond is listed as broken or made only if their distance also changes by over 0.5 Å, and a metal's contacts with metals, Si or Ge aren't listed.", "this_charge's_mean_energy_over_the_stablest_at_mid-gap_eV": {"r²SCAN": 0.0, "HSE06": 0.0}, "mean_barrier_eV": {"r²SCAN": 3.87, "r²SCAN+rVV10": 3.87, "PBEsol": 3.58, "HSE06": 3.91, "DD-PBE0": 3.95}, "methods_spread_percent_of_r²SCAN's": 10, "methods_agree_on_the_cells'_order": true, "rates": {"about": "log₁₀ of the rate a second of such a move, from each method's mean barrier, with an assumed prefactor of 10¹³ a second, no field, and the film and the charge unchanged. An error of 0.2 eV is 1.5 powers of ten at 400 °C.", "100 °C": {"r²SCAN": -39.3, "r²SCAN+rVV10": -39.3, "PBEsol": -35.4, "HSE06": -39.8, "DD-PBE0": -40.3, "r²SCAN's_slowest_and_fastest_cells": [-41.6, -37.0]}, "400 °C": {"r²SCAN": -16.0, "r²SCAN+rVV10": -16.0, "PBEsol": -13.8, "HSE06": -16.3, "DD-PBE0": -16.6, "r²SCAN's_slowest_and_fastest_cells": [-17.3, -14.7]}}, "by_cell": {"cell 1": {"search": "15 paths that a learned potential proposed, 660 pulls and 14 bands met 365 sites and 60 converged saddles, in 31,074 force calls, of which the last 9,435 gained little or nothing. It had gone on from a lower site that was found after it first ended.", "barrier_eV": {"r²SCAN": 4.04, "r²SCAN+rVV10": 4.07, "PBEsol": 3.72, "HSE06": 3.98, "DD-PBE0": 3.99}, "r²SCAN": {"lowest_site": {"film's_bonds_changed": {"broken": {"Al–O": 1, "La–O": 7}, "made": {"La–O": 10}}, "neighbours_Å": "O 1.85, O 1.88, O 1.88, O 1.90", "guest's_Bader_charge_e": 1.92, "cell's_moment_μB": 0, "film's_strain_energy_eV": 6.21, "atoms_within_3.6_Å_of_the_guest_xyz": "O 0.77 -0.78 1.50; O 0.19 1.78 0.55; O 0.34 -1.26 -1.35; O -1.85 0.16 -0.36; O -0.06 1.43 -2.60; Al -0.48 -2.86 -1.12; Al 2.47 -1.18 1.69; O -1.40 -2.97 0.40; La -1.22 2.91 -1.00; La -1.18 -1.82 2.53; La -1.62 -0.32 -2.92; Al -3.32 0.40 0.60"}, "highest_top": {"distance_from_the_lowest_site_Å": 3.8, "film's_bonds_changed_since_then": {"broken": {"Al–O": 1, "La–O": 12}, "made": {"La–O": 11}}, "neighbours_Å": "O 1.78, O 1.81, O 1.86, O 1.89", "guest's_Bader_charge_e": 1.86, "cell's_moment_μB": 0, "film's_strain_energy_eV": 9.42, "atoms_within_3.6_Å_of_the_guest_xyz": "O -0.78 -1.01 1.24; O 1.10 -0.19 -1.42; O 0.77 1.36 1.00; O -1.28 0.95 -1.00; O -1.11 -1.97 -1.74; Al 0.27 -1.28 -2.59; La 0.72 2.44 -1.40; La -2.91 -0.50 -0.33; La 1.34 -1.33 2.47; O 2.87 -1.46 0.19; La -1.57 2.29 1.81; Al 2.73 -1.21 -1.56; Al 1.59 2.09 2.40"}, "hops": [{"top_eV": 3.15, "neighbours_at_the_top_Å": "O 1.74, O 1.80, O 1.85", "next_site_eV": 2.33, "neighbours_there_Å": "O 1.80, O 1.83, O 1.89, O 1.89", "guest_moves_Å": 3.0, "film's_largest_move_Å": 1.2, "lesser_sites_passed": 4}, {"top_eV": 4.04, "neighbours_at_the_top_Å": "O 1.78, O 1.81, O 1.86, O 1.89", "next_site_eV": 1.94, "neighbours_there_Å": "O 1.79, O 1.82, O 1.85, O 1.85", "guest_moves_Å": 1.4, "film's_largest_move_Å": 2.9, "lesser_sites_passed": 1}, {"top_eV": 3.48, "neighbours_at_the_top_Å": "O 1.76, O 1.85, O 1.89, O 2.19", "next_site_eV": 0.45, "neighbours_there_Å": "O 1.93, O 1.93, O 1.95, O 1.96, O 2.08", "guest_moves_Å": 4.8, "film's_largest_move_Å": 2.1, "lesser_sites_passed": 14}, {"top_eV": 1.6, "neighbours_at_the_top_Å": "O 1.77, O 1.77, O 1.85", "next_site_eV": 0.82, "neighbours_there_Å": "O 1.82, O 1.84, O 1.89, O 1.91", "guest_moves_Å": 1.8, "film's_largest_move_Å": 1.0, "lesser_sites_passed": 2}, {"top_eV": 2.73, "neighbours_at_the_top_Å": "O 1.75, O 1.80, O 1.81", "next_site_eV": 1.42, "neighbours_there_Å": "O 1.86, O 1.90, O 1.92, O 1.94, O 2.32, La 2.90, La 2.99", "guest_moves_Å": 2.8, "film's_largest_move_Å": 2.0, "lesser_sites_passed": 2}, {"top_eV": 2.89, "neighbours_at_the_top_Å": "O 1.83, O 1.85, O 1.94, O 2.09, O 2.32, La 2.75", "next_site_eV": 0.48, "neighbours_there_Å": "O 1.85, O 1.95, O 1.96, O 2.04, O 2.05", "guest_moves_Å": 4.5, "film's_largest_move_Å": 1.0, "lesser_sites_passed": 3}], "film's_bonds_changed_at_the_end": {"broken": {"Al–O": 1, "La–O": 14}, "made": {"Al–O": 1, "La–O": 12}}, "lasting_change_in_the_film_eV": -0.44}}, "cell 2": {"search": "19 paths that a learned potential proposed, 507 pulls and 23 bands met 312 sites and 92 converged saddles, in 28,449 force calls, of which the last 2,586 gained little or nothing. It had gone on from a lower site that was found after it first ended.", "barrier_eV": {"r²SCAN": 3.7, "r²SCAN+rVV10": 3.66, "PBEsol": 3.44, "HSE06": 3.84, "DD-PBE0": 3.9}, "r²SCAN": {"lowest_site": {"film's_bonds_changed": {"broken": {"La–O": 20}, "made": {"La–O": 13}}, "neighbours_Å": "O 1.82, O 1.85, O 1.86, O 1.88", "guest's_Bader_charge_e": 1.92, "cell's_moment_μB": 0, "film's_strain_energy_eV": 7.63, "atoms_within_3.6_Å_of_the_guest_xyz": "O -0.89 -1.56 0.28; O 1.81 -0.10 -0.39; O 0.02 1.33 1.30; O -0.39 0.69 -1.70; O -2.57 0.93 0.40; Al -1.65 1.25 1.85; O 1.66 -1.50 2.01; Al 2.78 -0.83 0.85; Al -0.22 -0.43 -3.05; O 0.26 -2.06 -2.60; La 2.22 1.53 -2.04; La -3.23 -1.29 0.59; La -2.54 1.91 -1.67; La 0.46 -3.45 0.89"}, "highest_top": {"distance_from_the_lowest_site_Å": 7.6, "film's_bonds_changed_since_then": {"broken": {"La–O": 14}, "made": {"Al–O": 2, "La–O": 19}}, "neighbours_Å": "O 1.76, O 1.76, O 1.78, La 2.88", "guest's_Bader_charge_e": 1.8, "cell's_moment_μB": 0, "film's_strain_energy_eV": 7.08, "atoms_within_3.6_Å_of_the_guest_xyz": "O -0.52 1.56 -0.64; O 1.02 -0.39 1.39; O -0.63 -1.51 -0.68; O 2.55 0.32 -0.81; La 1.98 -2.00 -0.61; La -3.04 -0.30 0.11; Al -1.25 1.74 -2.26; La 1.67 2.70 0.08; Al 0.81 -0.44 3.10; O -1.71 0.22 -2.91; O -2.53 0.01 2.39"}, "hops": [{"top_eV": 2.79, "neighbours_at_the_top_Å": "O 1.79, O 1.81, O 1.87, O 1.97", "next_site_eV": 0.46, "neighbours_there_Å": "O 1.81, O 1.81, O 1.88, O 1.91", "guest_moves_Å": 0.3, "film's_largest_move_Å": 3.2, "lesser_sites_passed": 7}, {"top_eV": 3.5, "neighbours_at_the_top_Å": "O 1.82, O 1.89, O 1.91, O 1.98", "next_site_eV": 0.72, "neighbours_there_Å": "O 1.82, O 1.84, O 1.84, O 1.85", "guest_moves_Å": 4.2, "film's_largest_move_Å": 1.8, "lesser_sites_passed": 5}, {"top_eV": 3.52, "neighbours_at_the_top_Å": "O 1.85, O 1.92, O 1.93, O 2.03, O 2.06", "next_site_eV": 2.3, "neighbours_there_Å": "O 1.83, O 1.84, O 1.86, O 1.86", "guest_moves_Å": 3.0, "film's_largest_move_Å": 1.5, "lesser_sites_passed": 3}, {"top_eV": 3.7, "neighbours_at_the_top_Å": "O 1.76, O 1.76, O 1.78, La 2.88", "next_site_eV": 2.71, "neighbours_there_Å": "O 1.85, O 1.88, O 1.90, O 1.98, O 2.28", "guest_moves_Å": 4.1, "film's_largest_move_Å": 1.5, "lesser_sites_passed": 8}, {"top_eV": 3.58, "neighbours_at_the_top_Å": "O 1.81, O 1.82, O 1.84, O 2.18, O 2.41", "next_site_eV": 2.47, "neighbours_there_Å": "O 1.79, O 1.82, O 1.85, O 1.88", "guest_moves_Å": 2.0, "film's_largest_move_Å": 1.3, "lesser_sites_passed": 1}, {"top_eV": 3.37, "neighbours_at_the_top_Å": "O 1.73, O 1.77, O 1.79", "next_site_eV": 2.58, "neighbours_there_Å": "O 1.79, O 1.81, O 1.86, O 2.04", "guest_moves_Å": 1.7, "film's_largest_move_Å": 1.7}], "film's_bonds_changed_at_the_end": {"broken": {"La–O": 12}, "made": {"La–O": 18}}, "lasting_change_in_the_film_eV": -0.72}}}, "doubts": ["Some of these results are doubtful; see the notes after them."], "notes_on_the_results": {"doubts": ["In the single step over the highest top in cell 1, one of the film's atoms moves 2.9 Å, and the guest only 0.3 Å. That may be what frees the guest, or a lower chain may avoid it."]}, "run_times": ["further relaxations at one charge, in r²SCAN at the searches' cutoff, in our DFT code, 2 runs (106 atoms): 1,798 to 2,045 s each on 8 vCPUs (Intel Xeon).", "a stretch of the search for hops, in r²SCAN at the searches' cutoff, in our DFT code, 6 runs (106 atoms): 4 to 7,798 s each on 16 vCPUs (AMD EPYC, Intel Xeon).", "searches for saddles and their ends with a learned potential, and not DFT, 8 runs (106 atoms): 336 to 1,029 s each on one shared H100.", "saddles from proposed paths, in r²SCAN at the searches' cutoff, in our DFT code, 2 runs (106 atoms): 3,820 to 7,998 s each on 8 vCPUs (AMD EPYC).", "relaxations of the film with the guest taken out, in r²SCAN at the searches' cutoff, in our DFT code, 4 runs (105 atoms): 273 to 862 s each on 4 vCPUs (AMD EPYC, AMD EPYC 9755, Intel Xeon).", "single points in r²SCAN, with the search for lower states, in our DFT code, 10 runs (105 to 106 atoms): 124 to 613 s each on 8 vCPUs (AMD EPYC 9755).", "a stretch of the search for hops, in r²SCAN at the searches' cutoff, in our DFT code, 6 runs (106 atoms): 372 to 1,043 s each on one H100.", "saddles from proposed paths, in r²SCAN at the searches' cutoff, in our DFT code, 2 runs (106 atoms): 121 to 265 s each on one H100.", "bands that could complete a lower chain, in r²SCAN at the searches' cutoff, in our DFT code, 3 runs (106 atoms): 27 to 36 s each on one H100.", "single points in r²SCAN, then r²SCAN+rVV10, then PBEsol, with the search for lower states, in our DFT code, 5 runs (106 atoms): 100 to 165 s each on 8 vCPUs (AMD EPYC 9755).", "single points in HSE06, then DD-PBE0, with the search for lower states, in our DFT code, 5 runs (106 atoms): 16 to 26 s each on one H100."]}